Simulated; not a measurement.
{"material": "amorphous GaNbO₄ on 4H-SiC", "family": "amorphous insulators on GaN and silicon carbide", "design": {"channel": "4H-SiC", "host": "Nb", "guest": "Ga", "share": 0.5, "nitrogen": 0}, "what": "one periodic stack of amorphous GaNbO₄ and 4H-SiC(0001), with two interfaces", "formula": "Ga17Nb17C120H24O80Si120", "method": "Quenched from the melt with the learned potential PET-MAD, and partly relaxed in r²SCAN with the channel's inner planes held. The barriers use this stack's line-up, HSE06 edges for the channel, and dielectric-dependent PBE0 edges for the vibrating glass. The channel is two mirrored halves, whose backs are capped with hydrogen and face each other across a gap.", "check_against_measurements": {"summary": "Barriers for holes were compared with 18 photoemission values from three groups, mostly of simple oxides on GaN. A change of insulator within one group's values was 0.63 eV off, against 1.03 eV for predicting no change, but among the metal oxides alone it was hardly better than predicting no change. Barriers for electrons failed the same check (1.6 eV off, no better than no change), and oxynitrides, the interface's own dipole and the other properties are unchecked.", "properties": {"barrier for holes": {"bar": "missed, with an error in a change of 0.63 eV, where 0.5 was allowed and predicting no change gives 1.03", "least_change_taken_as_resolved": "0.65 eV"}}, "failed": {"barrier for electrons": "an error in a change of 1.63 eV, against a bar of 0.50 and 1.60 for predicting no change"}}, "known_limit": "Against 12 measured cases on GaN and SiC, ten of this method's conduction edges were within about 0.8 eV, as often high as low. MgO's was about 3 eV too low, and that of an oxide of Al and Ti 1.5 eV too high. So a change in the barrier for electrons between insulators was no better than predicting none.", "caveats": ["By our own rule, a cell is partly crystallised if its cations' strongest Bragg peak is over half a perfect crystal's. Glassy ones have 0.15 to 0.4 of it, and some lie between.", "The hybrid's gaps of these glasses can miss those of real films by about 2 eV either way. Silica's is 9.9 eV against a measured 8.9 (Afanas'ev and Stesmans, 2000), and MgO's barriers on GaN are 2.3 eV for holes and 0.1 for electrons, against a measured 1.2 and 2.8 (Supardan and colleagues, 2019)."], "quench_ps": 14.4, "partly_crystallised": false, "strongest_bragg_peak_of_the_cations": 0.334, "barriers_ev": {"electrons": 0.037, "holes": 2.457}, "r2scan_gap_at_one_k_point_ev": 1.393, "largest_force_left_ev_angstrom": 0.098, "structure_from_learned_potential": {"lattice_angstrom": [[9.228, 5.328, 0.0], [-9.228, 5.328, 0.0], [0.0, 0.0, 46.125]], "sites_fractional": [["Si", 0.997, 0.5009, 0.5945], ["Si", 0.1668, 0.8342, 0.594], ["Si", 0.0013, 0.0056, 0.5951], ["Si", 0.1682, 0.3351, 0.5939], ["Si", 0.3343, 0.6719, 0.594], ["Si", 0.3358, 0.1705, 0.5946], ["Si", 0.499, 0.5012, 0.5941], ["Si", 0.6683, 0.8361, 0.5949], ["Si", 0.4992, 0.0025, 0.5945], ["Si", 0.6663, 0.3338, 0.5944], ["Si", 0.835, 0.6692, 0.5937], ["Si", 0.8336, 0.168, 0.5939], ["C", 0.1649, 0.6664, 0.5806], ["C", 0.3331, 0.0017, 0.5808], ["C", 0.1693, 0.1694, 0.5804], ["C", 0.3336, 0.504, 0.5807], ["C", 0.502, 0.8371, 0.5809], ["C", 0.5018, 0.3359, 0.5804], ["C", 0.667, 0.6687, 0.5813], ["C", 0.833, 0.0016, 0.5806], ["C", 0.6662, 0.1673, 0.5807], ["C", 0.8318, 0.5005, 0.5803], ["C", 0.0014, 0.8372, 0.5809], ["C", 0.0005, 0.3356, 0.5809], ["Si", 0.166, 0.6662, 0.5397], ["Si", 0.3331, 0.0003, 0.5398], ["Si", 0.1671, 0.1669, 0.5398], ["Si", 0.3331, 0.5006, 0.5397], ["Si", 0.5007, 0.8343, 0.5398], ["Si", 0.5003, 0.3337, 0.5397], ["Si", 0.6667, 0.667, 0.5399], ["Si", 0.8331, 0.0001, 0.5398], ["Si", 0.6663, 0.1664, 0.5397], ["Si", 0.8329, 0.4998, 0.5396], ["Si", 0.0005, 0.8344, 0.5399], ["Si", 0.0002, 0.3338, 0.5398], ["C", 0.1667, 0.5, 0.526], ["C", 0.3333, 0.8333, 0.526], ["C", 0.1667, 1.0, 0.526], ["C", 0.3333, 0.3333, 0.526], ["C", 0.5, 0.6667, 0.526], ["C", 0.5, 0.1667, 0.526], ["C", 0.6667, 0.5, 0.526], ["C", 0.8333, 0.8333, 0.526], ["C", 0.6667, 1.0, 0.526], ["C", 0.8333, 0.3333, 0.526], ["C", 0.0, 0.6667, 0.526], ["C", 0.0, 0.1667, 0.526], ["Si", 0.1667, 0.5, 0.485], ["Si", 0.3333, 0.8333, 0.485], ["Si", 0.1667, 1.0, 0.485], ["Si", 0.3333, 0.3333, 0.485], ["Si", 0.5, 0.6667, 0.485], ["Si", 0.5, 0.1667, 0.485], ["Si", 0.6667, 0.5, 0.485], ["Si", 0.8333, 0.8333, 0.485], ["Si", 0.6667, 1.0, 0.485], ["Si", 0.8333, 0.3333, 0.485], ["Si", 0.0, 0.6667, 0.485], ["Si", 0.0, 0.1667, 0.485], ["C", 0.1667, 0.6667, 0.4713], ["C", 0.3333, 0.0, 0.4713], ["C", 0.1667, 0.1667, 0.4713], ["C", 0.3333, 0.5, 0.4713], ["C", 0.5, 0.8333, 0.4713], ["C", 0.5, 0.3333, 0.4713], ["C", 0.6667, 0.6667, 0.4713], ["C", 0.8333, 0.0, 0.4713], ["C", 0.6667, 0.1667, 0.4713], ["C", 0.8333, 0.5, 0.4713], ["C", 0.0, 0.8333, 0.4713], ["C", 0.0, 0.3333, 0.4713], ["Si", 0.1667, 0.6667, 0.4304], ["Si", 0.3333, 0.0, 0.4304], ["Si", 0.1667, 0.1667, 0.4304], ["Si", 0.3333, 0.5, 0.4304], ["Si", 0.5, 0.8333, 0.4304], ["Si", 0.5, 0.3333, 0.4304], ["Si", 0.6667, 0.6667, 0.4304], ["Si", 0.8333, 0.0, 0.4304], ["Si", 0.6667, 0.1667, 0.4304], ["Si", 0.8333, 0.5, 0.4304], ["Si", 0.0, 0.8333, 0.4304], ["Si", 0.0, 0.3333, 0.4304], ["C", 1.0, 0.5, 0.4168], ["C", 0.1667, 0.8333, 0.4168], ["C", 0.0, 0.0, 0.4168], ["C", 0.1667, 0.3333, 0.4168], ["C", 0.3333, 0.6667, 0.4168], ["C", 0.3333, 0.1667, 0.4168], ["C", 0.5, 0.5, 0.4168], ["C", 0.6667, 0.8333, 0.4168], ["C", 0.5, 1.0, 0.4168], ["C", 0.6667, 0.3333, 0.4168], ["C", 0.8333, 0.6667, 0.4168], ["C", 0.8333, 0.1667, 0.4168], ["Si", 1.0, 0.5, 0.3758], ["Si", 0.1667, 0.8333, 0.3758], ["Si", 0.0, 0.0, 0.3758], ["Si", 0.1667, 0.3333, 0.3758], ["Si", 0.3333, 0.6667, 0.3758], ["Si", 0.3333, 0.1667, 0.3758], ["Si", 0.5, 0.5, 0.3758], ["Si", 0.6667, 0.8333, 0.3758], ["Si", 0.5, 1.0, 0.3758], ["Si", 0.6667, 0.3333, 0.3758], ["Si", 0.8333, 0.6667, 0.3758], ["Si", 0.8333, 0.1667, 0.3758], ["C", 0.1667, 0.6667, 0.3621], ["C", 0.3333, 0.0, 0.3621], ["C", 0.1667, 0.1667, 0.3621], ["C", 0.3333, 0.5, 0.3621], ["C", 0.5, 0.8333, 0.3621], ["C", 0.5, 0.3333, 0.3621], ["C", 0.6667, 0.6667, 0.3621], ["C", 0.8333, 0.0, 0.3621], ["C", 0.6667, 0.1667, 0.3621], ["C", 0.8333, 0.5, 0.3621], ["C", 0.0, 0.8333, 0.3621], ["C", 0.0, 0.3333, 0.3621], ["H", 0.1667, 0.6667, 0.3389], ["H", 0.3333, 0.0, 0.3389], ["H", 0.1667, 0.1667, 0.3389], ["H", 0.3333, 0.5, 0.3389], ["H", 0.5, 0.8333, 0.3389], ["H", 0.5, 0.3333, 0.3389], ["H", 0.6667, 0.6667, 0.3389], ["H", 0.8333, 0.0, 0.3389], ["H", 0.6667, 0.1667, 0.3389], ["H", 0.8333, 0.5, 0.3389], ["H", 0.0, 0.8333, 0.3389], ["H", 0.0, 0.3333, 0.3389], ["Si", 0.0035, 0.5025, 0.9996], ["Si", 0.167, 0.8376, 0.9998], ["Si", 0.0024, 0.0003, 0.0013], ["Si", 0.1683, 0.3366, 0.0006], ["Si", 0.3324, 0.6685, 0.9995], ["Si", 0.3336, 0.1689, 0.0011], ["Si", 0.5004, 0.5039, 0.0003], ["Si", 0.6646, 0.8324, 0.0002], ["Si", 0.5013, 0.0038, 0.9997], ["Si", 0.6665, 0.3349, 0.0003], ["Si", 0.8351, 0.6675, 0.9998], ["Si", 0.8358, 0.164, 0.9997], ["C", 0.1678, 0.6704, 0.0133], ["C", 0.335, 0.0024, 0.0138], ["C", 0.1674, 0.1694, 0.0144], ["C", 0.3338, 0.5027, 0.0137], ["C", 0.499, 0.8351, 0.0133], ["C", 0.5004, 0.3361, 0.0137], ["C", 0.6677, 0.6682, 0.0138], ["C", 0.8334, 0.9983, 0.0137], ["C", 0.67, 0.1687, 0.013], ["C", 0.8348, 0.5001, 0.0133], ["C", 0.0003, 0.8336, 0.014], ["C", 0.9995, 0.333, 0.0134], ["Si", 0.167, 0.6676, 0.0543], ["Si", 0.3337, 0.0001, 0.0546], ["Si", 0.1669, 0.1674, 0.0549], ["Si", 0.3335, 0.5005, 0.0546], ["Si", 0.4994, 0.8335, 0.0543], ["Si", 0.5001, 0.334, 0.0546], ["Si", 0.6669, 0.6671, 0.0545], ["Si", 0.8332, 0.9995, 0.0546], ["Si", 0.6676, 0.1672, 0.0543], ["Si", 0.8337, 0.4999, 0.0543], ["Si", 0.9999, 0.8331, 0.0547], ["Si", 0.9994, 0.333, 0.0544], ["C", 0.1667, 0.5, 0.0681], ["C", 0.3333, 0.8333, 0.0681], ["C", 0.1667, 1.0, 0.0681], ["C", 0.3333, 0.3333, 0.0681], ["C", 0.5, 0.6667, 0.0681], ["C", 0.5, 0.1667, 0.0681], ["C", 0.6667, 0.5, 0.0681], ["C", 0.8333, 0.8333, 0.0681], ["C", 0.6667, 1.0, 0.0681], ["C", 0.8333, 0.3333, 0.0681], ["C", 0.0, 0.6667, 0.0681], ["C", 0.0, 0.1667, 0.0681], ["Si", 0.1667, 0.5, 0.1092], ["Si", 0.3333, 0.8333, 0.1092], ["Si", 0.1667, 1.0, 0.1092], ["Si", 0.3333, 0.3333, 0.1092], ["Si", 0.5, 0.6667, 0.1092], ["Si", 0.5, 0.1667, 0.1092], ["Si", 0.6667, 0.5, 0.1092], ["Si", 0.8333, 0.8333, 0.1092], ["Si", 0.6667, 1.0, 0.1092], ["Si", 0.8333, 0.3333, 0.1092], ["Si", 0.0, 0.6667, 0.1092], ["Si", 0.0, 0.1667, 0.1092], ["C", 0.1667, 0.6667, 0.1228], ["C", 0.3333, 0.0, 0.1228], ["C", 0.1667, 0.1667, 0.1228], ["C", 0.3333, 0.5, 0.1228], ["C", 0.5, 0.8333, 0.1228], ["C", 0.5, 0.3333, 0.1228], ["C", 0.6667, 0.6667, 0.1228], ["C", 0.8333, 0.0, 0.1228], ["C", 0.6667, 0.1667, 0.1228], ["C", 0.8333, 0.5, 0.1228], ["C", 0.0, 0.8333, 0.1228], ["C", 0.0, 0.3333, 0.1228], ["Si", 0.1667, 0.6667, 0.1638], ["Si", 0.3333, 0.0, 0.1638], ["Si", 0.1667, 0.1667, 0.1638], ["Si", 0.3333, 0.5, 0.1638], ["Si", 0.5, 0.8333, 0.1638], ["Si", 0.5, 0.3333, 0.1638], ["Si", 0.6667, 0.6667, 0.1638], ["Si", 0.8333, 0.0, 0.1638], ["Si", 0.6667, 0.1667, 0.1638], ["Si", 0.8333, 0.5, 0.1638], ["Si", 0.0, 0.8333, 0.1638], ["Si", 0.0, 0.3333, 0.1638], ["C", 1.0, 0.5, 0.1773], ["C", 0.1667, 0.8333, 0.1773], ["C", 0.0, 0.0, 0.1773], ["C", 0.1667, 0.3333, 0.1773], ["C", 0.3333, 0.6667, 0.1773], ["C", 0.3333, 0.1667, 0.1773], ["C", 0.5, 0.5, 0.1773], ["C", 0.6667, 0.8333, 0.1773], ["C", 0.5, 1.0, 0.1773], ["C", 0.6667, 0.3333, 0.1773], ["C", 0.8333, 0.6667, 0.1773], ["C", 0.8333, 0.1667, 0.1773], ["Si", 1.0, 0.5, 0.2184], ["Si", 0.1667, 0.8333, 0.2184], ["Si", 0.0, 0.0, 0.2184], ["Si", 0.1667, 0.3333, 0.2184], ["Si", 0.3333, 0.6667, 0.2184], ["Si", 0.3333, 0.1667, 0.2184], ["Si", 0.5, 0.5, 0.2184], ["Si", 0.6667, 0.8333, 0.2184], ["Si", 0.5, 1.0, 0.2184], ["Si", 0.6667, 0.3333, 0.2184], ["Si", 0.8333, 0.6667, 0.2184], ["Si", 0.8333, 0.1667, 0.2184], ["C", 0.1667, 0.6667, 0.232], ["C", 0.3333, 0.0, 0.232], ["C", 0.1667, 0.1667, 0.232], ["C", 0.3333, 0.5, 0.232], ["C", 0.5, 0.8333, 0.232], ["C", 0.5, 0.3333, 0.232], ["C", 0.6667, 0.6667, 0.232], ["C", 0.8333, 0.0, 0.232], ["C", 0.6667, 0.1667, 0.232], ["C", 0.8333, 0.5, 0.232], ["C", 0.0, 0.8333, 0.232], ["C", 0.0, 0.3333, 0.232], ["H", 0.1667, 0.6667, 0.2552], ["H", 0.3333, 0.0, 0.2552], ["H", 0.1667, 0.1667, 0.2552], ["H", 0.3333, 0.5, 0.2552], ["H", 0.5, 0.8333, 0.2552], ["H", 0.5, 0.3333, 0.2552], ["H", 0.6667, 0.6667, 0.2552], ["H", 0.8333, 0.0, 0.2552], ["H", 0.6667, 0.1667, 0.2552], ["H", 0.8333, 0.5, 0.2552], ["H", 0.0, 0.8333, 0.2552], ["H", 0.0, 0.3333, 0.2552], ["O", 0.3293, 0.657, 0.9638], ["O", 0.0974, 0.5052, 0.7877], ["Nb", 0.6935, 0.6871, 0.8225], ["Ga", 0.0007, 0.1678, 0.6531], ["O", 0.9888, 0.3286, 0.6729], ["O", 0.8676, 0.2897, 0.7359], ["Nb", 0.3475, 0.3635, 0.6582], ["O", 0.8251, 0.3718, 0.8062], ["Nb", 0.9781, 0.5761, 0.8083], ["Ga", 0.7609, 0.6021, 0.7108], ["Ga", 0.1989, 0.9219, 0.812], ["O", 0.5592, 0.8529, 0.9154], ["Nb", 0.052, 0.8789, 0.7506], ["O", 0.6871, 0.9322, 0.7326], ["O", 0.8173, 0.0447, 0.8889], ["O", 0.5155, 0.021, 0.9643], ["O", 0.8337, 0.6611, 0.9649], ["O", 0.8695, 0.6504, 0.8826], ["O", 0.1657, 0.8602, 0.9647], ["O", 0.6648, 0.0666, 0.8433], ["O", 0.8902, 0.8989, 0.7659], ["Nb", 0.1946, 0.0166, 0.9383], ["O", 0.0695, 0.6167, 0.8438], ["O", 0.466, 0.3167, 0.6787], ["Ga", 0.7146, 0.2918, 0.7178], ["Ga", 0.5039, 0.186, 0.6567], ["Ga", 0.7683, 0.1076, 0.7501], ["O", 0.1621, 0.3396, 0.9648], ["O", 0.6576, 0.4209, 0.7297], ["O", 0.3298, 0.5462, 0.9174], ["O", 0.3391, 0.0067, 0.6756], ["O", 0.3547, 0.1863, 0.6299], ["O", 0.1361, 0.0303, 0.7915], ["Nb", 0.0571, 0.7102, 0.8798], ["Nb", 0.1605, 0.5098, 0.9344], ["Ga", 0.1478, 0.4917, 0.6859], ["O", 0.4838, 0.4925, 0.6292], ["O", 0.8391, 0.1396, 0.9634], ["O", 0.389, 0.1042, 0.917], ["Nb", 0.3454, 0.835, 0.6576], ["O", 0.0182, 0.3153, 0.9192], ["Ga", 0.5051, 0.675, 0.9368], ["O", 0.6444, 0.647, 0.9169], ["O", 0.3431, 0.7005, 0.6292], ["O", 0.5972, 0.5364, 0.8501], ["O", 0.2631, 0.9199, 0.746], ["O", 0.8404, 0.1768, 0.6295], ["O", 0.1558, 0.8823, 0.9042], ["Nb", 0.6281, 0.9243, 0.8753], ["O", 0.1718, 0.8955, 0.8511], ["O", 0.8454, 0.6383, 0.8167], ["O", 0.5957, 0.4934, 0.7934], ["Nb", 0.1434, 0.4116, 0.7591], ["O", 0.8504, 0.6731, 0.629], ["O", 0.0993, 0.6018, 0.906], ["O", 0.6501, 0.8332, 0.9645], ["O", 0.9978, 0.0193, 0.6296], ["O", 0.7967, 0.0855, 0.7895], ["O", 0.0205, 0.0133, 0.9657], ["O", 0.0266, 0.8413, 0.6759], ["Ga", 0.8567, 0.2327, 0.8963], ["O", 0.6557, 0.3434, 0.9647], ["O", 0.5924, 0.1251, 0.7453], ["O", 0.1713, 0.3295, 0.6293], ["O", 0.9308, 0.7094, 0.733], ["Nb", 0.8273, 0.2207, 0.8277], ["Ga", 0.6528, 0.997, 0.9439], ["O", 0.9962, 0.1985, 0.8277], ["O", 0.8463, 0.0232, 0.6775], ["O", 0.4042, 0.2375, 0.7582], ["O", 0.1115, 0.0151, 0.7226], ["Nb", 0.4166, 0.072, 0.7634], ["Nb", 0.5149, 0.4488, 0.7589], ["O", 0.169, 0.1861, 0.6736], ["O", 0.3258, 0.1623, 0.9656], ["O", 0.0883, 0.7613, 0.788], ["O", 0.0282, 0.5083, 0.9647], ["Ga", 0.6598, 0.5461, 0.8862], ["O", 0.867, 0.8932, 0.8231], ["O", 0.684, 0.1542, 0.9174], ["O", 0.6092, 0.7424, 0.7935], ["O", 0.3191, 0.4931, 0.6794], ["O", 0.4858, 0.0036, 0.6305], ["O", 0.876, 0.3264, 0.8628], ["O", 0.6422, 0.4066, 0.9128], ["O", 0.4347, 0.9161, 0.873], ["Ga", 0.8291, 0.3215, 0.653], ["O", 0.1532, 0.5033, 0.7252], ["O", 0.8553, 0.5344, 0.6829], ["O", 0.7099, 0.7059, 0.6852], ["O", 0.1182, 0.114, 0.9188], ["O", 0.6315, 0.6321, 0.7388], ["Ga", 0.1748, 0.0247, 0.6845], ["O", 0.673, 0.2228, 0.6801], ["Nb", 0.9832, 0.6764, 0.657], ["Ga", 0.5735, 0.2286, 0.9317], ["Ga", 0.6745, 0.5316, 0.945], ["O", 0.6681, 0.3206, 0.6302], ["O", 0.1693, 0.6745, 0.675], ["Ga", 0.0227, 0.1733, 0.9445], ["O", 0.5091, 0.5182, 0.9646], ["O", 0.3431, 0.463, 0.7628], ["O", 0.0548, 0.2146, 0.7665], ["O", 0.1689, 0.8202, 0.6296], ["O", 0.4986, 0.845, 0.679], ["O", 0.6679, 0.8349, 0.6307], ["O", 0.9771, 0.5009, 0.6303], ["Ga", 0.6897, 0.8051, 0.7572], ["Nb", 0.6855, 0.8536, 0.6717], ["O", 0.6313, 0.7843, 0.8545], ["Nb", 0.9672, 0.0546, 0.7992], ["Nb", 0.3466, 0.0256, 0.8761], ["O", 0.4355, 0.1849, 0.857], ["O", 0.3921, 0.0109, 0.8018]]}, "structure_after_r2scan": {"lattice_angstrom": [[9.228, 5.328, 0.0], [-9.228, 5.328, 0.0], [0.0, 0.0, 46.125]], "sites_fractional": [["Si", 0.9974, 0.4993, 0.5941], ["Si", 0.1662, 0.8321, 0.5938], ["Si", 0.001, 0.0039, 0.595], ["Si", 0.1677, 0.3329, 0.5939], ["Si", 0.3341, 0.6702, 0.5936], ["Si", 0.335, 0.1687, 0.5945], ["Si", 0.4984, 0.4992, 0.594], ["Si", 0.6682, 0.8343, 0.5953], ["Si", 0.4987, 0.0009, 0.5943], ["Si", 0.666, 0.332, 0.5943], ["Si", 0.8345, 0.6675, 0.5932], ["Si", 0.8333, 0.1667, 0.5939], ["C", 0.1651, 0.6652, 0.5804], ["C", 0.3325, 0.0002, 0.5809], ["C", 0.1687, 0.1677, 0.5803], ["C", 0.3331, 0.5023, 0.5808], ["C", 0.5024, 0.8358, 0.581], ["C", 0.5014, 0.3344, 0.5805], ["C", 0.6664, 0.6671, 0.5815], ["C", 0.8325, 1.0, 0.5808], ["C", 0.666, 0.1659, 0.5808], ["C", 0.8316, 0.499, 0.5803], ["C", 0.0011, 0.8358, 0.5809], ["C", 0.0005, 0.3341, 0.5809], ["Si", 0.166, 0.6659, 0.5396], ["Si", 0.3329, 0.0001, 0.5398], ["Si", 0.1671, 0.1665, 0.5397], ["Si", 0.333, 0.5003, 0.5397], ["Si", 0.5009, 0.8342, 0.5398], ["Si", 0.5004, 0.3335, 0.5397], ["Si", 0.6665, 0.6667, 0.5399], ["Si", 0.8328, 0.9998, 0.5399], ["Si", 0.6663, 0.1661, 0.5397], ["Si", 0.8327, 0.4994, 0.5395], ["Si", 0.0006, 0.8343, 0.5398], ["Si", 0.0003, 0.3336, 0.5398], ["C", 0.1667, 0.5, 0.526], ["C", 0.3333, 0.8333, 0.526], ["C", 0.1667, 1.0, 0.526], ["C", 0.3333, 0.3333, 0.526], ["C", 0.5, 0.6667, 0.526], ["C", 0.5, 0.1667, 0.526], ["C", 0.6667, 0.5, 0.526], ["C", 0.8333, 0.8333, 0.526], ["C", 0.6667, 1.0, 0.526], ["C", 0.8333, 0.3333, 0.526], ["C", 0.0, 0.6667, 0.526], ["C", 0.0, 0.1667, 0.526], ["Si", 0.1667, 0.5, 0.485], ["Si", 0.3333, 0.8333, 0.485], ["Si", 0.1667, 1.0, 0.485], ["Si", 0.3333, 0.3333, 0.485], ["Si", 0.5, 0.6667, 0.485], ["Si", 0.5, 0.1667, 0.485], ["Si", 0.6667, 0.5, 0.485], ["Si", 0.8333, 0.8333, 0.485], ["Si", 0.6667, 1.0, 0.485], ["Si", 0.8333, 0.3333, 0.485], ["Si", 0.0, 0.6667, 0.485], ["Si", 0.0, 0.1667, 0.485], ["C", 0.1667, 0.6667, 0.4713], ["C", 0.3333, 0.0, 0.4713], ["C", 0.1667, 0.1667, 0.4713], ["C", 0.3333, 0.5, 0.4713], ["C", 0.5, 0.8333, 0.4713], ["C", 0.5, 0.3333, 0.4713], ["C", 0.6667, 0.6667, 0.4713], ["C", 0.8333, 0.0, 0.4713], ["C", 0.6667, 0.1667, 0.4713], ["C", 0.8333, 0.5, 0.4713], ["C", 0.0, 0.8333, 0.4713], ["C", 0.0, 0.3333, 0.4713], ["Si", 0.1667, 0.6667, 0.4304], ["Si", 0.3333, 0.0, 0.4304], ["Si", 0.1667, 0.1667, 0.4304], ["Si", 0.3333, 0.5, 0.4304], ["Si", 0.5, 0.8333, 0.4304], ["Si", 0.5, 0.3333, 0.4304], ["Si", 0.6667, 0.6667, 0.4304], ["Si", 0.8333, 0.0, 0.4304], ["Si", 0.6667, 0.1667, 0.4304], ["Si", 0.8333, 0.5, 0.4304], ["Si", 0.0, 0.8333, 0.4304], ["Si", 0.0, 0.3333, 0.4304], ["C", 1.0, 0.5, 0.4168], ["C", 0.1667, 0.8333, 0.4168], ["C", 0.0, 0.0, 0.4168], ["C", 0.1667, 0.3333, 0.4168], ["C", 0.3333, 0.6667, 0.4168], ["C", 0.3333, 0.1667, 0.4168], ["C", 0.5, 0.5, 0.4168], ["C", 0.6667, 0.8333, 0.4168], ["C", 0.5, 1.0, 0.4168], ["C", 0.6667, 0.3333, 0.4168], ["C", 0.8333, 0.6667, 0.4168], ["C", 0.8333, 0.1667, 0.4168], ["Si", 1.0, 0.5, 0.3758], ["Si", 0.1667, 0.8333, 0.3758], ["Si", 0.0, 0.0, 0.3758], ["Si", 0.1667, 0.3333, 0.3758], ["Si", 0.3333, 0.6667, 0.3758], ["Si", 0.3333, 0.1667, 0.3758], ["Si", 0.5, 0.5, 0.3758], ["Si", 0.6667, 0.8333, 0.3758], ["Si", 0.5, 1.0, 0.3758], ["Si", 0.6667, 0.3333, 0.3758], ["Si", 0.8333, 0.6667, 0.3758], ["Si", 0.8333, 0.1667, 0.3758], ["C", 0.1667, 0.6667, 0.3621], ["C", 0.3333, 0.0, 0.3621], ["C", 0.1667, 0.1667, 0.3621], ["C", 0.3333, 0.5, 0.3621], ["C", 0.5, 0.8333, 0.3621], ["C", 0.5, 0.3333, 0.3621], ["C", 0.6667, 0.6667, 0.3621], ["C", 0.8333, 0.0, 0.3621], ["C", 0.6667, 0.1667, 0.3621], ["C", 0.8333, 0.5, 0.3621], ["C", 0.0, 0.8333, 0.3621], ["C", 0.0, 0.3333, 0.3621], ["H", 0.1667, 0.6667, 0.3389], ["H", 0.3333, 0.0, 0.3389], ["H", 0.1667, 0.1667, 0.3389], ["H", 0.3333, 0.5, 0.3389], ["H", 0.5, 0.8333, 0.3389], ["H", 0.5, 0.3333, 0.3389], ["H", 0.6667, 0.6667, 0.3389], ["H", 0.8333, 0.0, 0.3389], ["H", 0.6667, 0.1667, 0.3389], ["H", 0.8333, 0.5, 0.3389], ["H", 0.0, 0.8333, 0.3389], ["H", 0.0, 0.3333, 0.3389], ["Si", 0.002, 0.5, 0.9995], ["Si", 0.1652, 0.8347, 0.9998], ["Si", 0.0008, 0.997, 0.0012], ["Si", 0.1666, 0.3336, 0.0005], ["Si", 0.3307, 0.6651, 0.9992], ["Si", 0.3323, 0.1659, 0.0005], ["Si", 0.4993, 0.5009, 0.0003], ["Si", 0.6636, 0.8294, 0.0002], ["Si", 0.5004, 0.0016, 0.9995], ["Si", 0.6653, 0.3318, 0.0002], ["Si", 0.8326, 0.6641, 0.9994], ["Si", 0.8342, 0.1608, 0.9995], ["C", 0.1665, 0.6681, 0.013], ["C", 0.3339, 1.0, 0.0134], ["C", 0.1665, 0.167, 0.0139], ["C", 0.3325, 0.4999, 0.0134], ["C", 0.4976, 0.8327, 0.013], ["C", 0.499, 0.3331, 0.0134], ["C", 0.6664, 0.6656, 0.0137], ["C", 0.8324, 0.9957, 0.0137], ["C", 0.6688, 0.1662, 0.0128], ["C", 0.8337, 0.4977, 0.013], ["C", 0.9984, 0.8304, 0.0138], ["C", 0.9983, 0.3308, 0.0132], ["Si", 0.1668, 0.6673, 0.0542], ["Si", 0.3335, 0.9997, 0.0544], ["Si", 0.1668, 0.167, 0.0547], ["Si", 0.3332, 0.5, 0.0545], ["Si", 0.4989, 0.833, 0.0542], ["Si", 0.4996, 0.3334, 0.0545], ["Si", 0.6668, 0.6667, 0.0545], ["Si", 0.833, 0.9989, 0.0546], ["Si", 0.6675, 0.1668, 0.0543], ["Si", 0.8336, 0.4995, 0.0542], ["Si", 0.9993, 0.8324, 0.0546], ["Si", 0.9991, 0.3325, 0.0544], ["C", 0.1667, 0.5, 0.0681], ["C", 0.3333, 0.8333, 0.0681], ["C", 0.1667, 1.0, 0.0681], ["C", 0.3333, 0.3333, 0.0681], ["C", 0.5, 0.6667, 0.0681], ["C", 0.5, 0.1667, 0.0681], ["C", 0.6667, 0.5, 0.0681], ["C", 0.8333, 0.8333, 0.0681], ["C", 0.6667, 1.0, 0.0681], ["C", 0.8333, 0.3333, 0.0681], ["C", 0.0, 0.6667, 0.0681], ["C", 0.0, 0.1667, 0.0681], ["Si", 0.1667, 0.5, 0.1092], ["Si", 0.3333, 0.8333, 0.1092], ["Si", 0.1667, 1.0, 0.1092], ["Si", 0.3333, 0.3333, 0.1092], ["Si", 0.5, 0.6667, 0.1092], ["Si", 0.5, 0.1667, 0.1092], ["Si", 0.6667, 0.5, 0.1092], ["Si", 0.8333, 0.8333, 0.1092], ["Si", 0.6667, 1.0, 0.1092], ["Si", 0.8333, 0.3333, 0.1092], ["Si", 0.0, 0.6667, 0.1092], ["Si", 0.0, 0.1667, 0.1092], ["C", 0.1667, 0.6667, 0.1228], ["C", 0.3333, 0.0, 0.1228], ["C", 0.1667, 0.1667, 0.1228], ["C", 0.3333, 0.5, 0.1228], ["C", 0.5, 0.8333, 0.1228], ["C", 0.5, 0.3333, 0.1228], ["C", 0.6667, 0.6667, 0.1228], ["C", 0.8333, 0.0, 0.1228], ["C", 0.6667, 0.1667, 0.1228], ["C", 0.8333, 0.5, 0.1228], ["C", 0.0, 0.8333, 0.1228], ["C", 0.0, 0.3333, 0.1228], ["Si", 0.1667, 0.6667, 0.1638], ["Si", 0.3333, 0.0, 0.1638], ["Si", 0.1667, 0.1667, 0.1638], ["Si", 0.3333, 0.5, 0.1638], ["Si", 0.5, 0.8333, 0.1638], ["Si", 0.5, 0.3333, 0.1638], ["Si", 0.6667, 0.6667, 0.1638], ["Si", 0.8333, 0.0, 0.1638], ["Si", 0.6667, 0.1667, 0.1638], ["Si", 0.8333, 0.5, 0.1638], ["Si", 0.0, 0.8333, 0.1638], ["Si", 0.0, 0.3333, 0.1638], ["C", 1.0, 0.5, 0.1773], ["C", 0.1667, 0.8333, 0.1773], ["C", 0.0, 0.0, 0.1773], ["C", 0.1667, 0.3333, 0.1773], ["C", 0.3333, 0.6667, 0.1773], ["C", 0.3333, 0.1667, 0.1773], ["C", 0.5, 0.5, 0.1773], ["C", 0.6667, 0.8333, 0.1773], ["C", 0.5, 1.0, 0.1773], ["C", 0.6667, 0.3333, 0.1773], ["C", 0.8333, 0.6667, 0.1773], ["C", 0.8333, 0.1667, 0.1773], ["Si", 1.0, 0.5, 0.2184], ["Si", 0.1667, 0.8333, 0.2184], ["Si", 0.0, 0.0, 0.2184], ["Si", 0.1667, 0.3333, 0.2184], ["Si", 0.3333, 0.6667, 0.2184], ["Si", 0.3333, 0.1667, 0.2184], ["Si", 0.5, 0.5, 0.2184], ["Si", 0.6667, 0.8333, 0.2184], ["Si", 0.5, 1.0, 0.2184], ["Si", 0.6667, 0.3333, 0.2184], ["Si", 0.8333, 0.6667, 0.2184], ["Si", 0.8333, 0.1667, 0.2184], ["C", 0.1667, 0.6667, 0.232], ["C", 0.3333, 0.0, 0.232], ["C", 0.1667, 0.1667, 0.232], ["C", 0.3333, 0.5, 0.232], ["C", 0.5, 0.8333, 0.232], ["C", 0.5, 0.3333, 0.232], ["C", 0.6667, 0.6667, 0.232], ["C", 0.8333, 0.0, 0.232], ["C", 0.6667, 0.1667, 0.232], ["C", 0.8333, 0.5, 0.232], ["C", 0.0, 0.8333, 0.232], ["C", 0.0, 0.3333, 0.232], ["H", 0.1667, 0.6667, 0.2552], ["H", 0.3333, 0.0, 0.2552], ["H", 0.1667, 0.1667, 0.2552], ["H", 0.3333, 0.5, 0.2552], ["H", 0.5, 0.8333, 0.2552], ["H", 0.5, 0.3333, 0.2552], ["H", 0.6667, 0.6667, 0.2552], ["H", 0.8333, 0.0, 0.2552], ["H", 0.6667, 0.1667, 0.2552], ["H", 0.8333, 0.5, 0.2552], ["H", 0.0, 0.8333, 0.2552], ["H", 0.0, 0.3333, 0.2552], ["O", 0.3251, 0.6501, 0.9634], ["O", 0.0706, 0.4619, 0.7851], ["Nb", 0.6753, 0.6537, 0.8205], ["Ga", 0.9974, 0.162, 0.6529], ["O", 0.9868, 0.3235, 0.6729], ["O", 0.871, 0.2681, 0.7361], ["Nb", 0.3459, 0.3587, 0.6578], ["O", 0.8073, 0.3344, 0.8056], ["Nb", 0.9579, 0.5418, 0.8061], ["Ga", 0.7447, 0.5691, 0.7088], ["Ga", 0.1958, 0.8925, 0.8101], ["O", 0.5526, 0.8378, 0.9158], ["Nb", 0.0435, 0.8454, 0.7491], ["O", 0.6958, 0.9058, 0.7303], ["O", 0.8082, 0.0213, 0.8883], ["O", 0.5157, 0.0183, 0.9638], ["O", 0.8282, 0.6545, 0.9644], ["O", 0.86, 0.6372, 0.8814], ["O", 0.164, 0.8549, 0.9644], ["O", 0.6555, 0.0377, 0.8431], ["O", 0.8763, 0.8562, 0.7655], ["Nb", 0.1929, 0.0089, 0.9379], ["O", 0.0388, 0.5893, 0.8424], ["O", 0.4675, 0.3141, 0.6781], ["Ga", 0.7079, 0.2611, 0.7184], ["Ga", 0.5026, 0.1806, 0.6562], ["Ga", 0.7883, 0.0796, 0.7493], ["O", 0.1586, 0.334, 0.9644], ["O", 0.6526, 0.3929, 0.7295], ["O", 0.3237, 0.5351, 0.9176], ["O", 0.3372, 0.0018, 0.6755], ["O", 0.352, 0.1827, 0.63], ["O", 0.1244, 0.9977, 0.7906], ["Nb", 0.0474, 0.6951, 0.8789], ["Nb", 0.1543, 0.4985, 0.9345], ["Ga", 0.1466, 0.4892, 0.6847], ["O", 0.4813, 0.4884, 0.6293], ["O", 0.8364, 0.1334, 0.9633], ["O", 0.3852, 0.0876, 0.9163], ["Nb", 0.3462, 0.8308, 0.6572], ["O", 0.0126, 0.3034, 0.9187], ["Ga", 0.5003, 0.6624, 0.9373], ["O", 0.6367, 0.6316, 0.9163], ["O", 0.343, 0.6976, 0.629], ["O", 0.5891, 0.5072, 0.8491], ["O", 0.2551, 0.8836, 0.744], ["O", 0.8402, 0.1755, 0.6296], ["O", 0.1445, 0.8722, 0.9027], ["Nb", 0.6188, 0.8967, 0.8749], ["O", 0.1694, 0.8696, 0.8495], ["O", 0.8166, 0.5968, 0.8091], ["O", 0.5473, 0.4534, 0.7916], ["Nb", 0.0993, 0.3658, 0.7544], ["O", 0.8491, 0.67, 0.6286], ["O", 0.0926, 0.5887, 0.9049], ["O", 0.6488, 0.8269, 0.9644], ["O", 0.9989, 0.0166, 0.6296], ["O", 0.7754, 0.0414, 0.7899], ["O", 0.0177, 0.0065, 0.9655], ["O", 0.0235, 0.8347, 0.6751], ["Ga", 0.8522, 0.2112, 0.8953], ["O", 0.6542, 0.3367, 0.9644], ["O", 0.5971, 0.092, 0.7431], ["O", 0.1713, 0.3248, 0.6294], ["O", 0.9185, 0.6812, 0.7306], ["Nb", 0.8173, 0.1859, 0.8259], ["Ga", 0.6489, 0.9857, 0.9437], ["O", 0.988, 0.1634, 0.825], ["O", 0.8449, 0.0145, 0.6774], ["O", 0.3991, 0.1955, 0.7547], ["O", 0.1054, 0.9889, 0.7228], ["Nb", 0.4158, 0.0336, 0.7601], ["Nb", 0.4821, 0.4064, 0.7561], ["O", 0.1661, 0.1804, 0.6746], ["O", 0.3253, 0.1572, 0.9648], ["O", 0.0798, 0.7295, 0.7871], ["O", 0.0253, 0.5038, 0.9643], ["Ga", 0.6491, 0.5281, 0.8858], ["O", 0.8533, 0.8538, 0.8227], ["O", 0.681, 0.1409, 0.9167], ["O", 0.5954, 0.7143, 0.7919], ["O", 0.3165, 0.4878, 0.6793], ["O", 0.4841, 0.0004, 0.6305], ["O", 0.8765, 0.2948, 0.8605], ["O", 0.6337, 0.3904, 0.9126], ["O", 0.4281, 0.892, 0.8732], ["Ga", 0.8278, 0.3209, 0.6532], ["O", 0.1372, 0.4888, 0.7243], ["O", 0.8504, 0.5189, 0.6804], ["O", 0.7081, 0.6927, 0.6854], ["O", 0.1171, 0.1078, 0.9188], ["O", 0.6053, 0.5923, 0.7372], ["Ga", 0.1711, 0.0171, 0.6841], ["O", 0.6704, 0.2094, 0.6798], ["Nb", 0.9815, 0.6714, 0.6558], ["Ga", 0.5695, 0.2132, 0.9322], ["Ga", 0.6703, 0.519, 0.9448], ["O", 0.667, 0.3175, 0.6303], ["O", 0.1693, 0.6719, 0.675], ["Ga", 0.0196, 0.1652, 0.9447], ["O", 0.5068, 0.5119, 0.9645], ["O", 0.2965, 0.3963, 0.757], ["O", 0.0075, 0.1583, 0.7615], ["O", 0.1669, 0.8155, 0.6295], ["O", 0.4977, 0.8374, 0.6787], ["O", 0.668, 0.8299, 0.6314], ["O", 0.9799, 0.4996, 0.63], ["Ga", 0.6777, 0.7685, 0.7551], ["Nb", 0.6848, 0.8433, 0.6725], ["O", 0.6171, 0.7542, 0.8538], ["Nb", 0.9528, 0.0139, 0.7983], ["Nb", 0.3404, 0.0027, 0.8758], ["O", 0.4268, 0.1568, 0.8553], ["O", 0.3861, 0.9791, 0.7989]]}, "definitions": "The barrier for holes is the channel's valence edge less the insulator's, and that for electrons is the insulator's conduction edge less the channel's. By our own rule, the glass's valence edge passes over one filled level for every 20 anions, which in oxides usually puts it 0.2 to 0.7 eV under the highest, and with nitrogen can put it further. Its conduction edge passes over up to as many empty levels that are spread over fewer than ten atoms.", "run_times": ["r²SCAN and HSE06 on the channel's crystal (8 atoms): 8 s on 16 vCPUs (Intel Xeon).", "melt, quench and vibrations of the glass with PET-MAD, 6 runs (108 atoms): 2,127 to 2,762 s each on 4 vCPUs (AMD EPYC).", "r²SCAN relaxation of the glass in the DFT code, 6 runs (108 atoms): 172 to 820 s each on 16 vCPUs (AMD EPYC, Intel Xeon).", "levels of the glass in the DFT code, once with HSE06 and twice with dielectric-dependent PBE0, 6 runs (108 atoms): 312 to 695 s each on 16 vCPUs (AMD EPYC, Intel Xeon).", "melt and quench of the insulator on the channel with PET-MAD, 10 runs (282 atoms): 918 to 2,003 s each on 16 vCPUs (AMD EPYC, Intel Xeon).", "r²SCAN relaxation of the stack in the DFT code, 10 runs (378 atoms): 233 to 570 s each on 16 vCPUs (AMD EPYC, Intel Xeon)."]}